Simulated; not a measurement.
{"subject": "a clean grain boundary", "material": "Nb (bcc)", "boundary": "Σ41 (910)[001] symmetric tilt boundary", "method": "Plane-wave PAW DFT in our DFT code, at 0 K, without vibrations or spin–orbit coupling. The cell is a periodic bicrystal of 72 atoms, with two equivalent boundaries about 13 Å apart. r²SCAN relaxed its atoms (to 0.01 eV/Å, from a shaken start in place of the program's test for saddles) and its third vector, with the other two held at r²SCAN's bulk lattice. The boundary's energy is the bicrystal's excess over the perfect crystal, on the same k-points in the plane. The work of separation is the energy to part one boundary into two faces in the same repeat, so it has no plastic work and no larger reconstruction. The faces are as the cut leaves them, and may keep part of the boundary. r²SCAN relaxed the faces on a coarser mesh, and their energy is on the bicrystal's. The values in PBEsol and RPBE are single points on r²SCAN's structures, scaled evenly to each method's own bulk volume. The bicrystal's mesh has 72 k-points, a Gaussian smearing of 0.15 eV is extrapolated to none, and the smooth cutoff's middle is 450 eV in r²SCAN, 450 eV in PBEsol and 450 eV in RPBE. The search for lower electronic states was on for these energies.", "search": "Potentials only proposed the structures. 5,775 trials, many with annealing, varied the grains' slide and the boundary's number of atoms, in repeats of up to 2 coincidence cells. Most ran on the learned potential NEP89, and the learned potential PET-MAD ranked the best. The first two searches, which were independent, ended on the same energy. r²SCAN relaxed 4 candidates, and this is the lowest that ended soundly, or the simplest within 0.003 J/m² plus 0.7% of it. The cut is the weakest that the potential found among 60 flat and wavy ones, with the two weakest compared in r²SCAN.", "lab_check": "This sort missed its lab check, of clean boundaries in metals. The median of three of our higher-energy boundaries stood for a polycrystal. The energies were measured hot, and ours are at 0 K. Works of separation are unchecked.", "our_tests": "These are of samples from all our crystals. Of 62 boundaries searched again, about three times as long and from other seeds, 4 fell by 3 to 5% in energy and no other by over 1%. In 30, grains 1.7 times as thick changed the energy by 1.3% on average (at most 6.5%), and the excess volume by 0.03 Å (10% of its mean). Relaxing 13 again, with no symmetry and the program's own tolerances and test for saddles, left 12 within 0.5%, while one grain of the other transformed. On six, VASP's r²SCAN was within 3% of our DFT code's in the work of separation, and in the energy within 4%, or 0.003 J/m² for a twin of 0.02.", "doubts": ["Some of these results are doubtful; see the notes after them."], "geometry": {"relation": "The upper grain is the lower one turned by 180° about the boundary's normal.", "disorientation_deg": 12.7, "lower_grain's_directions": {"x": "[001]", "y": "[1-90]"}, "r²SCAN_lattice_constants_A": [3.303, 3.303, 3.303], "in_series": ["symmetric tilt about [001], at 12.7° (the tilt angle, which is 0° on (100))"]}, "boundary_energy_J_m2": {"r²SCAN": 0.681, "PBEsol": 0.742, "RPBE": 0.681}, "work_of_separation_J_m2": {"r²SCAN": 4.3, "PBEsol": 4.59, "RPBE": 3.71}, "agreement": "The methods agree on the sign of the boundary's energy, and span 9% of r²SCAN's value. The methods agree on the sign of the work of separation, and span 20% of r²SCAN's value.", "r²SCAN_plain_faces": {"about": "r²SCAN relaxed the perfect crystal's slab, 14 Å thick or more and in its smallest repeat, at the flat cut on this plane that the potential found weakest. Where the grains' planes differ, it's the mean of their two slabs. The work to those faces is the work of that cleaving less the boundary's energy.", "work_of_cleaving_the_perfect_crystal_J_m2": 4.94, "work_of_separation_to_those_faces_J_m2": 4.26}, "r²SCAN_form": {"about": "A bond joins atoms within 3.99 Å. An atom is disturbed if its nearest shells, of twelve or more atoms, lie, as a root mean square, over a tenth of the shortest bond from their places in either grain. A hole's radius is the distance from its middle to the nearest nucleus. Counts are for one boundary.", "excess_volume_A3_per_A2": 0.07, "repeat_in_coincidence_cells": 1, "repeat's_area_A2": 49.4, "the_boundary's_plane_is": "a mirror", "disturbed_atoms_per_nm2": 16.2, "net_bonds_missing_per_nm2": 6.1, "bonds_cut_in_separation_per_nm2": 50.6, "shortest_distances_A": {"bicrystal": {"Nb–Nb": 2.6}, "bulk": {"Nb–Nb": 2.86}}, "roomiest_hole's_radius_A": {"bicrystal": 2.4, "bulk": 1.85}}, "r²SCAN_sites": {"about": "The 12 most disturbed of the boundary's unlike sites, and then the bulk's.", "columns": ["element", "height_over_the_boundary_A", "in_each_repeat", "bonds", "shortest_bond_A", "mean_bond_A", "voronoi_volume_A3", "bader_charge_e"], "rows": [["Nb", 1.3, 2, 12, 2.6, 3.0, 18.3, -0.14], ["Nb", 0.0, 1, 15, 2.94, 3.21, 21.2, 0.16], ["Nb", 0.0, 1, 13, 2.78, 2.97, 17.3, -0.02], ["Nb", 2.3, 2, 13, 2.68, 3.05, 18.5, -0.04], ["Nb", 0.0, 1, 14, 2.79, 3.05, 17.9, -0.01], ["Nb", 0.0, 1, 14, 2.82, 3.05, 18.1, 0.03], ["Nb", 1.64, 2, 14, 2.74, 3.06, 18.0, 0.0], ["Nb", 1.62, 2, 14, 2.79, 3.07, 18.5, 0.03], ["Nb", 4.35, 2, 14, 2.74, 3.05, 18.0, 0.05], ["Nb", 5.58, 2, 14, 2.74, 3.05, 18.0, 0.0], ["Nb", 1.67, 2, 14, 2.74, 3.04, 17.6, -0.02], ["Nb", 4.96, 2, 14, 2.73, 3.06, 18.0, -0.01], ["Nb", "bulk", null, 14, 2.86, 3.05, 18.0, 0.0]]}, "r²SCAN_other_forms": [{"repeat_in_coincidence_cells": 1, "boundary_energy_J_m2": 0.72, "excess_volume_A3_per_A2": 0.11}, {"repeat_in_coincidence_cells": 1, "boundary_energy_J_m2": 0.738, "excess_volume_A3_per_A2": 0.06}], "r²SCAN_structure": {"about": "The relaxed bicrystal, in Cartesian Å. One boundary lies at z = 13.20, and the other at about 0.", "cell": [[3.303, 0.0, 0.0], [-1.652, 14.957, 0.0], [0.0, 0.0, 26.408]], "atoms": ["Nb 0.83 1.70 0.00", "Nb 0.83 5.07 0.00", "Nb 0.83 8.40 0.00", "Nb 0.83 11.61 0.00", "Nb -0.83 13.52 1.30", "Nb 2.48 3.51 1.62", "Nb 2.48 6.81 1.64", "Nb -0.83 10.12 1.67", "Nb 2.48 0.41 2.30", "Nb 0.83 11.98 3.14", "Nb 0.83 5.37 3.29", "Nb 0.83 8.68 3.32", "Nb 0.83 2.15 3.55", "Nb -0.83 13.87 4.35", "Nb -0.83 10.58 4.91", "Nb 2.48 7.25 4.96", "Nb 2.48 3.96 5.00", "Nb 2.48 0.73 5.58", "Nb 0.83 12.44 6.35", "Nb 0.83 5.82 6.60", "Nb 0.83 9.14 6.61", "Nb 0.83 2.52 6.85", "Nb -0.83 14.23 7.62", "Nb -0.83 11.00 8.20", "Nb -0.83 7.71 8.24", "Nb 2.48 4.38 8.29", "Nb 2.48 1.08 8.85", "Nb 0.83 12.81 9.65", "Nb 0.83 6.28 9.89", "Nb 0.83 9.59 9.92", "Nb 0.83 2.97 10.07", "Nb -0.83 14.54 10.90", "Nb 2.48 4.84 11.53", "Nb -0.83 8.15 11.56", "Nb -0.83 11.44 11.58", "Nb 2.48 1.44 11.90", "Nb 0.83 13.25 13.20", "Nb 0.83 9.88 13.20", "Nb 0.83 6.56 13.20", "Nb 0.83 3.35 13.20", "Nb 2.48 1.44 14.51", "Nb -0.83 11.44 14.83", "Nb -0.83 8.15 14.85", "Nb 2.48 4.84 14.88", "Nb -0.83 14.54 15.51", "Nb 0.83 2.97 16.34", "Nb 0.83 9.59 16.49", "Nb 0.83 6.28 16.52", "Nb 0.83 12.81 16.75", "Nb 2.48 1.08 17.56", "Nb 2.48 4.38 18.12", "Nb -0.83 7.71 18.16", "Nb -0.83 11.00 18.20", "Nb -0.83 14.23 18.78", "Nb 0.83 2.52 19.55", "Nb 0.83 9.14 19.80", "Nb 0.83 5.82 19.81", "Nb 0.83 12.44 20.06", "Nb 2.48 0.73 20.83", "Nb 2.48 3.96 21.41", "Nb 2.48 7.25 21.45", "Nb -0.83 10.58 21.49", "Nb -0.83 13.87 22.06", "Nb 0.83 2.15 22.86", "Nb 0.83 8.68 23.09", "Nb 0.83 5.37 23.12", "Nb 0.83 11.98 23.27", "Nb 2.48 0.41 24.10", "Nb -0.83 10.12 24.73", "Nb 2.48 6.81 24.76", "Nb 2.48 3.51 24.78", "Nb -0.83 13.52 25.11"]}, "notes_on_the_results": {"doubts": ["The grains are distorted even in their middles (an atom's neighbours lie up to 0.21 Å from their places), so the two boundaries interact. ", "Its other forms may differ from it only in their grains' thickness."]}, "run_times": ["search for the boundary's low forms, on the learned potential NEP89 (in LAMMPS) and the learned potential PET-MAD, 2 runs: 722 to 772 s each on 16 vCPUs (Intel Xeon).", "r²SCAN relaxation of the bulk, in our DFT code (1 atoms): 16 s on 16 vCPUs (AMD EPYC).", "r²SCAN relaxation of one form of the boundary, with single points of it and of the perfect crystal, in our DFT code, 4 runs (70 to 76 atoms): 348 to 828 s each on 16 vCPUs (AMD EPYC, Intel Xeon).", "r²SCAN single points of the bicrystal and the perfect crystal, in our DFT code (72 atoms): 1,932 s on 16 vCPUs (Intel Xeon).", "search for the weakest cut, on the learned potential PET-MAD (72 atoms): 64 s on 16 vCPUs (AMD EPYC).", "r²SCAN relaxation and single point of the cleaved cell, in our DFT code, 2 runs (72 atoms): 1,975 to 5,003 s each on 16 vCPUs (Intel Xeon).", "PBEsol relaxation of the bulk, in our DFT code (1 atoms): 12 s on 16 vCPUs (AMD EPYC).", "PBEsol single points of the bicrystal and the perfect crystal, in our DFT code (72 atoms): 40 s on one H100.", "PBEsol single point of the cleaved cell, in our DFT code (72 atoms): 30 s on one H100.", "RPBE relaxation of the bulk, in our DFT code (1 atoms): 12 s on 16 vCPUs (AMD EPYC).", "RPBE single points of the bicrystal and the perfect crystal, in our DFT code (72 atoms): 27 s on one H100.", "RPBE single point of the cleaved cell, in our DFT code (72 atoms): 33 s on one H100.", "r²SCAN single points of the bicrystal and the perfect crystal, in our DFT code, 2 runs (70 to 74 atoms): 44 to 50 s each on one H100.", "search for the perfect crystal's weakest flat cut, on the learned potential PET-MAD (39 atoms): 20 s on 8 vCPUs (AMD EPYC).", "r²SCAN relaxation and single point of the cleaved cell, in our DFT code (39 atoms): 25 s on one H100."]}